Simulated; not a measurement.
{"formula": "C11H11ClN2O3", "space_group": "P-1", "property": "band gap under pressure", "method": {"name": "r²SCAN+rVV10, from cells of slightly less and more volume with the shape and atoms relaxed, at 0 K", "program": "dft", "known_error": "In our tests of r²SCAN on nine mostly stiff crystals without moments, the gap's dE/d ln V was on average 1.0 eV from the measured one and its dE/dP 7 meV per GPa, though a soft crystal's error per GPa can be many times that."}, "notes": ["Its molecules, chains or layers are only weakly bound to one another, so the modulus, and any slope per GPa, is rough.", "The remaining notes are on the crystal's structure and ground state.", "In a crystal of molecules, the gap in r²SCAN+rVV10 was typically 35 to 45% narrower than by G₀W₀ in our tests."], "caution": "Some of these results are doubtful; see the notes after them.", "structure": {"cell": {"a": 7.387, "b": 8.297, "c": 9.36, "alpha": 82.67, "beta": 75.97, "gamma": 71.91}, "sites": [["C", "2i", 0.0283, 0.1377, 0.1688], ["C", "2i", 0.0287, 0.9826, 0.7269], ["C", "2i", 0.0674, 0.6889, 0.8174], ["C", "2i", 0.181, 0.9258, 0.6063], ["C", "2i", 0.2191, 0.6355, 0.6967], ["C", "2i", 0.2406, 0.0502, 0.4951], ["C", "2i", 0.252, 0.4613, 0.3444], ["C", "2i", 0.2603, 0.2813, 0.3859], ["C", "2i", 0.2761, 0.7538, 0.5897], ["C", "2i", 0.2688, 0.3467, 0.7865], ["C", "2i", 0.2857, 0.9253, 0.0344], ["H", "2i", 0.0433, 0.883, 0.2645], ["H", "2i", 0.0186, 0.6006, 0.9016], ["H", "2i", 0.1056, 0.5448, 0.3833], ["H", "2i", 0.1164, 0.3502, 0.8008], ["H", "2i", 0.1939, 0.8486, 0.0238], ["H", "2i", 0.2963, 0.3687, 0.8908], ["H", "2i", 0.352, 0.8768, 0.1296], ["H", "2i", 0.3539, 0.495, 0.3935], ["H", "2i", 0.3626, 0.224, 0.7481], ["H", "2i", 0.3944, 0.7115, 0.4959], ["H", "2i", 0.3981, 0.9212, 0.9344], ["O", "2i", 0.1751, 0.0996, 0.0486], ["O", "2i", 0.3178, 0.4698, 0.674], ["O", "2i", 0.3872, 0.1603, 0.3009], ["N", "2i", 0.1647, 0.2231, 0.5059], ["N", "2i", 0.3734, 0.0054, 0.3742], ["Cl", "2i", 0.3237, 0.5002, 0.1499]], "relaxed_in": "r²SCAN+rVV10", "starting_structure": "a measured one from the Crystallography Open Database"}, "values": {"gap_slope_with_pressure_meV_per_GPa": -95.0, "gap_slope_with_log_volume_eV": 1.29, "least_direct_gap_slope_with_log_volume_eV": 0.95, "hydrostatic_bulk_modulus_GPa": 13.6}, "ground_state": {"method": "r²SCAN+rVV10", "program": "dft", "energy_above_hull_meV_per_atom": 345, "band_gap_eV": 2.98, "magnetic_order": "none"}, "notes_on_the_results": {"notes": ["With 2% less and more volume (steps of 0.02 in ln V), and the shape and atoms relaxed, the pressure changes by +0.29 and −0.25 GPa, which is a bulk modulus of 13.6 GPa. Each 1% of volume changes a by 0.50%, b by 0.28% and c by 0.33%, and the angles too.", "The r²SCAN+rVV10 gap changes by −27 meV when squeezed and by +25 meV when stretched, so dE/d ln V is 1.29 eV and dE/dP is −95.0 meV per GPa.", "The least direct gap changes by −20 meV when squeezed and by +18 meV when stretched, so its dE/d ln V is 0.95 eV and its dE/dP is −70.3 meV per GPa.", "A slope of under 1 eV in the volume is within the method's error, so even its sign is unsure.", "The remaining notes are on the crystal's structure and ground state.", "Its volume ends 8% smaller and its cell's a ends 6% shorter than in the measured structure from which it began. The calculation leaves out thermal and zero-point expansion."]}, "run_times": {"this_property": ["r²SCAN+rVV10 relaxation in a fixed cell, 11 runs (56 atoms, 80 k-points): from 38 s (1 step) to 4.1 min (9 steps) on 16 vCPUs (Intel Xeon), summing to 21 min.", "r²SCAN+rVV10 single point with band energies, 3 runs (56 atoms, bands at 55 k-points): from 24 s (24 k-points) to 29 s (3×3×3 k-mesh) on 16 vCPUs (Intel Xeon), summing to 80 s.", "Together these used 6.0 vCPU-hours."]}}